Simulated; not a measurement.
{"formula": "Ba6Te3SeS2", "space_group": "C2/m", "property": "point defect", "of": {"defect": "Ba vacancy", "site": ["Ba", "8j", 0.246, 0.3306, 0.73]}, "method": {"name": "HSE06 supercell at one k-point, with the atoms held where r²SCAN+rVV10 left them after a search in PBEsol, and corrected for its size", "program": "VASP 6.6.1, with our DFT code for the band gap and the permittivities, and pydefect 0.10.1 for the correction", "known_error": "This sort of defect wasn't checked systematically, but donors' levels deeper than 0.1 eV were 0.3 eV from measured ones on average, and anion vacancies' 0.5 eV; it binds localised holes less deeply than our study in r²SCAN, by up to 2 eV in the widest gaps."}, "notes": ["Charges from +4 to −2 were calculated, in a supercell of 48 atoms whose images lie 12.6 Å apart. There, at one mean-value k-point, away from Γ, VASP relaxed 60 defect structures with PBEsol, and then, with r²SCAN+rVV10, the best at each charge that the defect held. A relaxation stops, often at its first step in the second functional, once it is predicted to gain under 4 meV more in the first or 8 meV in the second, and that gain is counted. One that runs out of steps may have up to 50 meV left. The size correction (after Kumagai and Oba) uses a static permittivity of 12.1 to 12.3 by axis. Of two sites it is on the one that is lowest at a charge of −2, by 0.03 eV in PBEsol. Its other charges were started only there, and on another site its levels may differ.", "At a charge of 0 or above, the vacancy's holes can bond the anions around it in many ways. So further starting structures brought those anions together, or moved one towards the empty site. The most promising new structures, if any, were also relaxed in r²SCAN+rVV10, and count where it finds them clearly lower. A still lower one isn't ruled out.", "The remaining notes are on the crystal's structure and ground state.", "The gap in r²SCAN+rVV10 is typically 20 to 30% too narrow, by our tests.", "With spin–orbit coupling a gap in r²SCAN+rVV10 is usually too narrow, so it needn't be nearer the real one than the gap without."], "caution": "Some of these results are doubtful; see the notes after them.", "values": {"host_band_gap_eV": 2.35, "stable_charges": null, "transition_levels": [{"charges": "+2/0", "above_valence_band_eV": null, "below_conduction_band_eV": null}, {"charges": "0/-2", "above_valence_band_eV": null, "below_conduction_band_eV": null}]}, "structure": {"cell": {"a": 8.233, "b": 14.259, "c": 8.277, "beta": 109.37}, "sites": [["Ba", "4i", 0.2376, 0, 0.729], ["Ba", "8j", 0.246, 0.3306, 0.73], ["Te", "2a", 0, 0, 0], ["Te", "4g", 0, 0.3351, 0], ["Se", "2d", 0, 0.5, 0.5], ["S", "4h", 0, 0.167, 0.5]], "relaxed_in": "r²SCAN+rVV10", "starting_structure": "a calculated one from the Alexandria database"}, "ground_state": {"method": "r²SCAN+rVV10", "program": "our DFT code", "energy_above_hull_meV_per_atom": 26, "magnetic_order": "none"}, "notes_on_the_results": {"notes": ["VASP then ran HSE06 on seven of the defect's structures and on the perfect cell, with the atoms held. Those are the states that were stable in r²SCAN or might become so, and the hybrid hasn't tested any other charge. The valence-band top is the perfect cell's highest level, moved by r²SCAN's step from its k-point to the true top, and the gap of 2.3 eV is HSE06's by our DFT code. These values leave out spin–orbit coupling, which narrows the ground state's gap by 0.23 eV.", "As the Fermi level rises through the gap, the defect's charge seems to go from +2 to 0, then −2. (+2/0) isn't settled, and came out 0.64 eV above the valence-band top and 1.71 eV below the conduction-band bottom. It takes more than one electron at once (negative U), and there the charge +1 lies 0.17 eV higher. (0/−2) isn't settled: at a charge of −1, the study in r²SCAN, with self-interaction taken out, traps its hole, and the hybrid binds it less than that study does, and by under 0.6 eV if at all, on a structure from that study. Whatever that state's energy, the charges 0 and −2 cross 0.72 eV above the valence-band top and 1.63 eV below the conduction-band bottom. The charge of 0 may not be stable at all, since the state at a charge of −1 may lie lower.", "Counting from the valence-band top, the study from r²SCAN+rVV10's energies, in the same gap, has (+2/−1) at 0.55 eV; (−1/−2) at 0.88 eV. That study's energy at a charge of −1 isn't plain r²SCAN's, whose self-interaction tends to spread a carrier. The trapped hole's energy is taken from its orbital, as calculated in the same structure without that carrier.", "At a charge of −2, its 2 nearest S (at first 3.26 Å away) move about 0.25 Å outwards, its nearest Se (at first 3.32 Å away) moves about 0.15 Å outwards, and its 3 nearest Te (at first 3.44 to 3.48 Å away) move about 0.05 Å outwards. At a charge of 0, one Te atom nearby moves 1.2 Å towards the site, and then has 1 Te at 2.82 Å, while one other Te atom moves 1.0 Å towards the site. At a charge of +2, one Te atom nearby moves 3.0 Å, into the empty site, and then has 2 Te at 2.85 to 2.97 Å and 1 Se at 3.15 Å.", "With self-interaction taken out, the study in r²SCAN traps a hole 0.88 eV from the valence-band top, at a charge of −1. Methods can differ by half an eV or more on such a carrier, even on one structure.", "These further numbers aren't settled. A state at a charge of −1 isn't counted, since a carrier is bound less than in r²SCAN with its self-interaction taken out. If it is counted, then by HSE06's own states, at +4, +3, +2, +1, 0, −1 and −2, the metastable (−1/−2) lies 0.52 eV above the valence-band top.", "At a charge of +2 it has in effect become Te on Ba's site beside a vacancy of Te. No barrier to that change was calculated, so a plain vacancy may persist, with other levels. Only the nearest neighbours are listed, so longer bonds may be left out."]}, "run_times": {"this_property": ["Our DFT code, r²SCAN single point, 2 runs (12 atoms): 15 s (3×3×3 k-mesh) and 36 s (100 k-points) on 4 vCPUs (AMD EPYC).", "Our DFT code, r²SCAN single point with band energies, 3 runs (12 atoms, 3×3×3 k-mesh): from 11 s (bands at 47 k-points) to 21 s (bands at 75 k-points) on 16 vCPUs (AMD EPYC), summing to 43 s.", "Our DFT code, HSE06 single point with band energies (12 atoms, 3×3×3 k-mesh, bands at 3 k-points): 3.8 min on 16 vCPUs (Intel Xeon).", "Our DFT code, r²SCAN single point with band energies (12 atoms, 36 k-points, bands at 4 k-points): 29 s on 4 vCPUs (Intel Xeon).", "Our DFT code, r²SCAN DFPT Γ-point phonons, permittivity and Born charges with their ground state (12 atoms, 32 k-points, further k-points of its own for the field's response): 98 s on 16 vCPUs (Intel Xeon).", "pydefect, finite-size charge corrections, 66 runs: 1 to 4 s each on 4 vCPUs, summing to 2.4 min.", "Its runs, timed or not, include those on the perfect crystal, and the semilocal search for the defect's structures."]}}